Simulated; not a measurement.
{"formula": "CeY4N5", "space_group": "I4/m", "property": "magnetic ground state among collinear orders", "method": {"name": "r²SCAN", "program": "dft", "known_error": "On compounds of Ce, Yb and the actinides in our tests, it told rightly whether a magnet has a net moment or is an antiferromagnet in 29 of 41, and gave moments to 30 of 43 that have no magnetic order. Its competing phases and elements may have used any of our builds. Put on one zero, their energies agreed within 0.13 meV per atom in nine of ten, but about one magnetic run in fifty ended in another state."}, "notes": ["The moments are spins alone, and a site's is that within a sphere whose radius is about 0.4 of its atom's shortest bond.", "The polarisation is averaged over about 0.1 eV.", "r²SCAN leaves the 4f electron of trivalent Ce at the Fermi level, which can make an insulator a metal. A partly filled 4f shell has several states in r²SCAN, and a calculation can end in one that is up to 0.1 eV per atom above the lowest.", "The moment on Ce is the spin alone, without the orbital moment, which opposes the spin and is usually larger."], "caution": "Some of these results are doubtful; see the notes after them.", "values": {"magnetic_order": "ferromagnetic", "kind_of_order_is_decided_in_this_method": false, "net_moment_μB_per_formula_unit": 0.45, "magnetisation_T": 0.035, "site_moments_μB": {"Ce": 0.38}, "spin_polarisation_at_fermi_level_percent": 74, "list_of_orders": [{"order": "spins opposed in none of the Ce–Ce pairs at 4.93 Å and half at 6.04 Å", "energy_meV_per_magnetic_atom": -1.8}, {"order": "spins opposed in all of the Ce–Ce pairs at 4.93 Å and half at 6.04 Å", "energy_meV_per_magnetic_atom": -1.7}, {"order": "spins opposed in none of the Ce–Ce pairs at 4.93 Å and all at 6.04 Å", "energy_meV_per_magnetic_atom": -0.2}, {"order": "parallel spins", "energy_meV_per_magnetic_atom": 0}]}, "structure": {"cell": {"a": 7.793, "c": 4.927}, "sites": [["Ce", "2a", 0, 0, 0], ["Y", "8h", 0.1982, 0.4, 0], ["N", "2b", 0, 0, 0.5], ["N", "8h", 0.0988, 0.6996, 0]], "relaxed_in": "r²SCAN", "starting_structure": "a calculated one from the Alexandria database"}, "ground_state": {"method": "r²SCAN", "program": "dft", "energy_above_hull_meV_per_atom": 9}, "notes_on_the_results": {"notes": ["By their coarse meshes of k-points, the list's energies can be several meV off.", "The magnetic order is undecided, since the lowest states are too close to rank with confidence. One of them has opposed spins and no net moment, and the values are for another. The pairs that N bridges at over 140° are Ce–N–Ce at 4.93 Å (180°). DFT often gives a metal weak moments that the real one lacks, so this one's may not be real.", "This is the lowest state found from seven collinear starts. The list's distances and energies, per Ce, are from rougher runs with fewer k-points, on the structure relaxed from parallel spins. With the full k-points, and relaxed only where that promised a gain, the best other state lies 0.7 meV per Ce higher. The list leaves out the state without moments, which lies at +15.1."]}}